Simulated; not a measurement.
{"material": "amorphous SiO₂/largely crystalline HfO₂ with an oxide layer of 75% Sc and 25% Ta", "family": "dipole layers between amorphous silica and largely crystalline hafnia", "design": {"dopant": "Ta", "codopant": "Sc", "share": 75}, "added_cations_1e14_per_cm2": {"Sc": 5.44, "Ta": 1.81}, "method": "Learned potentials made this structure. NEP89 quenched the two films, and PET-MAD relaxed them, and then, with every mass set to 25 u, melted the middle of the stack at 5000 K, held it at 3200 K for 4.5 ps, cooled it to 1400 K in 9 ps and then to 100 K, and relaxed it. r²SCAN at 500 eV (PAW, Γ point, dipole correction) then relaxed it for up to 12 steps, towards 0.12 eV/Å. Atoms tagged 0 stayed where the potentials put them, and those tagged 2 moved as one body. The undoped stacks' and crystalline oxides' values were calculated beforehand in the DFT code, with the same PAW files. A threshold shift is the vacuum step of a blank, which is the same stack with a layer of HfO₂, less this stack's.", "check_against_measurements": "This method missed its check: for six elements, differences between mean shifts were 0.32 V off, where 0.25 was allowed and predicting no change gives 0.44. That supports a large change's direction, and not its size. The other quantities are unchecked. Measured with Sc alone, in other stacks: −0.05 V for a whole film of its oxide, with fixed charge taken out (Adachi et al., ECS Transactions 11(4), 157, 2007).", "limits": "There is no silicon channel, gate metal or fixed charge, and the layer was put at the interface by hand. The potentials have no explicit long-range electrostatics. PET-MAD's energies favour large dipoles more than r²SCAN's do, so it probably exaggerates differences between layers. The slab's free faces can set its gap. The melt's height is fixed by an assumed volume for each oxide, which the added thickness mostly repeats.", "note": "This is one small glass. Its step scatters from glass to glass by 0.6 to 1.2 V, depending on the layer, so only the mean of many is a prediction. A state's shares are as the DFT code divides it among the atoms, and another division would give other shares.", "zero_of_the_shifts": "The blank only adds HfO₂ to HfO₂, which should shift nothing, yet its vacuum step lies 0.26 ± 0.05 V from that of the stack with no layer, for an unknown cause. So the zero of these shifts is unsure by about that much, and those from the blank were mostly more negative than the measured ones. This layer's mean shift is negative from the blank and positive from the stack with no layer, so the calculation doesn't show which way it moves a threshold.", "threshold_shift_of_all_cells_V": {"mean": -0.131, "standard_error": 0.081, "cells": 126, "mean_from_the_stack_with_no_layer": 0.129}, "r2SCAN": {"vacuum_step_hafnia_less_silica_eV": -0.77, "slab_gap_eV": 4.048, "highest_filled_state_shares": {"O": 0.95, "Si": 0.0, "Hf": 0.04, "Ta": 0.0, "Sc": 0.0}, "lowest_empty_state_shares": {"O": 0.32, "Si": 0.02, "Hf": 0.02, "Ta": 0.5, "Sc": 0.14}, "threshold_shift_V": -0.619, "largest_force_left_eV_per_angstrom": 0.09, "dopants": {"Sc": {"effective_coordination_number": 4.93, "oxygen_bond_angstrom": 2.083, "share_of_its_oxygens_on_Si": 0.46, "share_of_its_oxygens_on_Hf": 0.61}, "Ta": {"effective_coordination_number": 4.45, "oxygen_bond_angstrom": 1.9, "share_of_its_oxygens_on_Si": 0.12, "share_of_its_oxygens_on_Hf": 0.5}}, "Si_O_Si_bridges": 39, "oxygens_on_one_Si": 17, "O_O_bonds": 0}, "structure_from_the_learned_potentials": {"cell_angstrom": [10.5, 10.5, 29.0], "elements": "O O O Si O O Si Si O O O O O O Si O O Si Si O O O Si O O Si Si Si Si O O O Si Si O O O O O O O O O Si O Si O O O O O O Si Si Si O Si O Si O Si O O Si O Si Si O O O O O O O Hf O O O Hf O O O Hf O O O O Hf Hf Hf O Hf Hf Hf O Hf Hf O Hf O Hf Hf O O O Hf Hf O O O O O Hf O O O Hf O O O Hf Hf O Hf O Hf Hf O O O O O O O O O Hf O O O O O O O Ta O O Sc Sc O O O O O O Sc O Sc O O O Ta Sc O O Sc", "tags": "0010101110110011100001100000111101010111100011001100110001111111000011002121222112111212221121211121112122122111121222122221211111122211222212121111111111111111111111", "positions_angstrom": [[1.993, 1.491, 8.861], [4.124, 2.274, 7.464], [0.678, 0.03, 11.177], [9.264, 4.665, 5.94], [8.736, 9.474, 10.305], [5.684, 2.677, 5.433], [4.63, 9.421, 9.4], [3.989, 3.519, 11.346], [6.873, 0.824, 10.257], [8.797, 4.752, 7.495], [6.819, 6.69, 11.181], [0.86, 5.814, 9.763], [2.145, 7.383, 7.925], [10.11, 0.345, 8.617], [6.366, 5.192, 10.744], [7.74, 4.58, 11.712], [3.396, 3.415, 9.828], [0.971, 0.713, 7.854], [4.201, 2.12, 5.859], [4.209, 0.537, 5.497], [8.827, 8.846, 5.95], [2.929, 3.461, 12.561], [7.401, 9.947, 9.524], [0.707, 1.694, 6.571], [6.186, 9.282, 5.929], [2.077, 8.446, 6.692], [9.853, 7.606, 6.26], [4.667, 9.713, 6.317], [5.576, 0.905, 11.24], [0.208, 5.921, 15.001], [4.91, 4.891, 11.288], [6.693, 4.698, 9.237], [0.854, 7.152, 8.889], [8.971, 3.44, 11.283], [7.365, 2.613, 7.564], [1.462, 6.064, 12.393], [4.688, 10.034, 7.906], [4.321, 0.24, 10.396], [9.487, 6.641, 11.404], [0.688, 8.467, 9.876], [10.11, 8.14, 16.197], [10.065, 7.369, 7.886], [2.804, 2.816, 5.286], [7.881, 3.848, 8.482], [6.154, 8.917, 9.705], [4.357, 9.966, 13.333], [1.689, 9.894, 7.296], [1.978, 3.761, 7.563], [10.343, 4.227, 11.679], [5.199, 2.436, 11.522], [3.549, 8.567, 6.016], [7.71, 10.076, 7.953], [0.897, 7.098, 15.879], [0.364, 5.763, 11.306], [2.926, 2.761, 8.432], [8.186, 3.61, 5.267], [1.425, 3.113, 6.177], [3.429, 8.506, 9.825], [8.092, 6.35, 12.135], [8.034, 6.664, 13.656], [5.034, 6.362, 16.996], [4.525, 9.96, 14.914], [5.725, 0.064, 12.61], [10.286, 9.882, 10.029], [9.304, 6.249, 5.524], [7.235, 2.443, 5.942], [7.643, 9.903, 6.342], [7.726, 0.898, 5.651], [8.797, 3.27, 9.699], [3.747, 8.693, 12.582], [0.268, 4.088, 5.607], [0.856, 7.983, 5.708], [8.319, 4.78, 23.68], [1.707, 8.014, 19.702], [1.775, 3.027, 23.304], [6.933, 4.804, 19.717], [8.317, 1.28, 23.676], [0.303, 10.028, 21.919], [9.69, 8.277, 22.206], [1.771, 1.113, 19.362], [3.811, 5.646, 17.772], [0.301, 3.029, 21.917], [6.136, 8.828, 17.613], [9.455, 8.426, 20.047], [4.075, 4.682, 20.172], [3.026, 10.035, 21.721], [6.329, 6.708, 17.946], [1.775, 10.028, 23.307], [1.776, 6.526, 23.3], [7.026, 6.527, 23.308], [3.892, 2.775, 17.979], [2.724, 3.024, 19.579], [4.442, 8.28, 22.203], [3.017, 9.885, 19.544], [3.07, 8.28, 23.673], [8.281, 10.329, 19.553], [7.759, 6.593, 19.586], [7.018, 8.597, 19.411], [7.022, 3.027, 23.305], [1.146, 3.094, 17.945], [7.991, 3.156, 19.75], [0.084, 4.801, 18.397], [0.627, 1.279, 23.733], [7.242, 0.066, 17.566], [3.07, 4.777, 23.671], [9.689, 1.278, 22.205], [0.83, 1.104, 17.535], [5.878, 8.281, 23.733], [5.551, 3.027, 21.915], [2.122, 7.917, 15.329], [9.546, 1.581, 16.128], [1.632, 4.909, 19.642], [2.714, 1.98, 14.274], [3.028, 6.529, 21.717], [1.994, 0.893, 15.893], [5.554, 6.529, 21.918], [4.437, 1.277, 22.205], [0.628, 4.78, 23.73], [1.776, 9.612, 17.798], [8.277, 10.028, 21.722], [7.025, 10.028, 23.305], [9.687, 4.778, 22.206], [8.32, 8.278, 23.678], [4.248, 3.78, 16.262], [0.629, 8.275, 23.731], [3.101, 6.387, 19.617], [0.184, 8.222, 18.457], [4.166, 1.238, 20.071], [4.566, 7.878, 16.66], [6.899, 1.444, 19.692], [9.427, 1.387, 20.106], [8.276, 6.528, 21.722], [0.304, 6.527, 21.911], [5.877, 4.778, 23.73], [4.458, 10.117, 17.969], [9.226, 6.519, 18.212], [4.44, 4.778, 22.201], [5.876, 1.277, 23.731], [3.023, 3.023, 21.718], [3.068, 1.279, 23.681], [9.516, 4.705, 20.104], [8.273, 3.031, 21.721], [4.202, 8.181, 20.007], [5.556, 10.029, 21.912], [8.031, 3.063, 16.349], [4.487, 2.316, 15.019], [7.477, 8.38, 16.121], [1.346, 4.633, 13.762], [8.553, 6.73, 15.547], [9.03, 3.337, 18.0], [9.784, 10.116, 18.012], [8.28, 4.806, 15.945], [0.611, 2.566, 13.947], [8.933, 2.089, 12.119], [2.539, 4.0, 15.225], [8.776, 9.91, 16.156], [6.354, 2.867, 17.115], [5.39, 1.404, 18.389], [3.122, 0.558, 12.936], [9.272, 10.32, 14.195], [7.865, 2.472, 14.508], [9.446, 1.614, 13.941], [2.512, 9.526, 11.282], [1.119, 6.504, 17.435], [5.384, 5.366, 15.791], [3.151, 9.377, 16.175]]}, "structure_after_r2SCAN": {"cell_angstrom": [10.5, 10.5, 29.0], "elements": "O O O Si O O Si Si O O O O O O Si O O Si Si O O O Si O O Si Si Si Si O O O Si Si O O O O O O O O O Si O Si O O O O O O Si Si Si O Si O Si O Si O O Si O Si Si O O O O O O O Hf O O O Hf O O O Hf O O O O Hf Hf Hf O Hf Hf Hf O Hf Hf O Hf O Hf Hf O O O Hf Hf O O O O O Hf O O O Hf O O O Hf Hf O Hf O Hf Hf O O O O O O O O O Hf O O O O O O O Ta O O Sc Sc O O O O O O Sc O Sc O O O Ta Sc O O Sc", "tags": "0010101110110011100001100000111101010111100011001100110001111111000011002121222112111212221121211121112122122111121222122221211111122211222212121111111111111111111111", "positions_angstrom": [[1.993, 1.491, 8.861], [4.124, 2.274, 7.464], [0.665, 0.024, 11.193], [9.264, 4.665, 5.94], [8.739, 9.463, 10.302], [5.684, 2.677, 5.433], [4.636, 9.444, 9.402], [4.041, 3.537, 11.31], [6.91, 0.848, 10.208], [8.797, 4.752, 7.495], [6.87, 6.694, 11.196], [0.876, 5.807, 9.745], [2.145, 7.383, 7.925], [10.11, 0.345, 8.617], [6.408, 5.202, 10.755], [7.781, 4.575, 11.704], [3.423, 3.429, 9.808], [0.971, 0.713, 7.854], [4.201, 2.12, 5.859], [4.209, 0.537, 5.497], [8.827, 8.846, 5.95], [2.98, 3.449, 12.517], [7.408, 9.943, 9.52], [0.707, 1.694, 6.571], [6.186, 9.282, 5.929], [2.077, 8.446, 6.692], [9.853, 7.606, 6.26], [4.667, 9.713, 6.317], [5.62, 0.934, 11.191], [0.328, 5.861, 14.951], [4.941, 4.92, 11.286], [6.711, 4.706, 9.245], [0.854, 7.152, 8.889], [9.01, 3.438, 11.26], [7.365, 2.613, 7.564], [1.521, 6.054, 12.354], [4.688, 10.034, 7.906], [4.352, 0.281, 10.365], [9.531, 6.642, 11.387], [0.68, 8.466, 9.867], [10.273, 8.108, 16.099], [10.065, 7.369, 7.886], [2.804, 2.816, 5.286], [7.881, 3.848, 8.482], [6.151, 8.927, 9.719], [4.439, 9.962, 13.263], [1.689, 9.894, 7.296], [1.978, 3.761, 7.563], [10.371, 4.232, 11.666], [5.262, 2.469, 11.474], [3.549, 8.567, 6.016], [7.71, 10.076, 7.953], [1.044, 7.056, 15.776], [0.401, 5.761, 11.292], [2.926, 2.761, 8.432], [8.186, 3.61, 5.267], [1.425, 3.113, 6.177], [3.409, 8.556, 9.807], [8.149, 6.356, 12.141], [8.136, 6.635, 13.667], [5.187, 6.324, 16.856], [4.616, 9.983, 14.839], [5.794, 0.077, 12.543], [10.285, 9.879, 10.031], [9.304, 6.249, 5.524], [7.235, 2.443, 5.942], [7.643, 9.903, 6.342], [7.726, 0.898, 5.651], [8.824, 3.282, 9.678], [3.819, 8.691, 12.529], [0.268, 4.088, 5.607], [0.856, 7.983, 5.708], [8.497, 4.727, 23.547], [1.876, 7.969, 19.588], [1.953, 2.974, 23.171], [7.1, 4.762, 19.595], [8.495, 1.228, 23.542], [0.481, 9.975, 21.785], [9.868, 8.224, 22.072], [1.939, 1.066, 19.264], [3.972, 5.594, 17.633], [0.479, 2.976, 21.784], [6.269, 8.782, 17.529], [9.615, 8.329, 19.919], [4.237, 4.634, 20.033], [3.204, 9.982, 21.588], [6.479, 6.654, 17.815], [1.953, 9.975, 23.173], [1.954, 6.474, 23.166], [7.204, 6.475, 23.174], [4.034, 2.724, 17.857], [2.878, 2.993, 19.456], [4.62, 8.227, 22.069], [3.18, 9.844, 19.43], [3.248, 8.227, 23.539], [8.427, 10.292, 19.437], [7.938, 6.54, 19.455], [7.188, 8.544, 19.302], [7.2, 2.974, 23.171], [1.296, 3.035, 17.852], [8.152, 3.119, 19.626], [0.25, 4.749, 18.26], [0.805, 1.226, 23.599], [7.36, 0.027, 17.458], [3.248, 4.724, 23.537], [9.867, 1.225, 22.072], [0.951, 1.051, 17.473], [6.056, 8.229, 23.599], [5.729, 2.974, 21.781], [2.264, 7.878, 15.219], [9.688, 1.513, 16.019], [1.796, 4.876, 19.499], [2.818, 1.95, 14.236], [3.206, 6.477, 21.583], [2.12, 0.857, 15.834], [5.732, 6.477, 21.785], [4.615, 1.224, 22.071], [0.806, 4.728, 23.597], [1.909, 9.571, 17.707], [8.455, 9.976, 21.588], [7.203, 9.975, 23.171], [9.865, 4.726, 22.072], [8.498, 8.225, 23.545], [4.399, 3.758, 16.163], [0.807, 8.222, 23.598], [3.272, 6.344, 19.49], [0.35, 8.175, 18.347], [4.343, 1.183, 19.943], [4.713, 7.838, 16.539], [7.068, 1.406, 19.574], [9.607, 1.329, 19.961], [8.454, 6.475, 21.589], [0.482, 6.475, 21.777], [6.055, 4.725, 23.596], [4.587, 10.079, 17.847], [9.352, 6.452, 18.012], [4.618, 4.725, 22.067], [6.054, 1.225, 23.598], [3.201, 2.971, 21.584], [3.246, 1.227, 23.547], [9.683, 4.674, 19.959], [8.451, 2.979, 21.587], [4.384, 8.134, 19.854], [5.734, 9.976, 21.778], [8.161, 2.987, 16.238], [4.609, 2.305, 14.9], [7.627, 8.336, 16.057], [1.454, 4.578, 13.693], [8.703, 6.662, 15.562], [9.192, 3.275, 17.872], [9.912, 10.051, 17.907], [8.418, 4.711, 15.797], [0.717, 2.528, 13.871], [9.001, 2.065, 12.049], [2.649, 3.964, 15.172], [8.912, 9.85, 16.048], [6.478, 2.841, 17.001], [5.542, 1.359, 18.265], [3.189, 0.543, 12.865], [9.42, 10.239, 14.092], [7.977, 2.35, 14.422], [9.578, 1.533, 13.838], [2.522, 9.535, 11.295], [1.29, 6.472, 17.332], [5.529, 5.335, 15.644], [3.278, 9.337, 16.096]]}, "run_times": ["melt and quench of 2 cells with the learned potential PET-MAD, 64 runs (166 atoms): 2,144 to 5,477 s each on 4 vCPUs (AMD EPYC, Intel Xeon).", "r²SCAN relaxation, 127 runs (166 atoms): 121 to 1,001 s each on 16 vCPUs (AMD EPYC, Intel Xeon).", "HSE06 single point, 4 runs (166 atoms): 422 to 528 s each on 16 vCPUs (AMD EPYC)."]}